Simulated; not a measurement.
{"formula": "Pd5CuAg4", "space_group": "P4/mmm", "property": "Bader charges", "method": {"name": "r²SCAN, with Bader's analysis of the density", "program": "our DFT code", "known_error": "In our tests on over 100 crystals, our DFT code's and VASP's mean charges of an element differed by 0.01 e in the median, and by about 0.3 e at most, in perchlorates, where our DFT code's match a calculation with all the electrons."}, "notes": ["Sites are numbered by element in the order of the structure's list, and are given only where an element's atoms differ by 0.05 e or more.", "A Bader charge is not an oxidation state: in a salt it's usually smaller, and in an alloy it also counts how the atoms share the space.", "Our own script averages the atoms' charges, and gives any maximum of the density on a bond between two like atoms of a non-metal or metalloid to those atoms.", "Electrons between the atoms, as in an electride, count as an atom's unless the density has a maximum there."], "values": {"mean_charges_e": {"Pd": -0.16, "Cu": 0.27, "Ag": 0.13}, "charges_of_unlike_sites_e": {"Pd1": -0.13, "Pd2": -0.14, "Pd3": -0.2}, "mean_basin_volumes_Å3": {"Pd": 16.3, "Cu": 10.9, "Ag": 15.6}}, "structure": {"cell": {"a": 2.816, "c": 19.476}, "sites": [["Pd", "1a", 0, 0, 0], ["Pd", "2g", 0, 0, 0.207], ["Pd", "2g", 0, 0, 0.4145], ["Cu", "1d", 0.5, 0.5, 0.5], ["Ag", "2h", 0.5, 0.5, 0.1035], ["Ag", "2h", 0.5, 0.5, 0.3105]], "relaxed_in": "r²SCAN", "starting_structure": "a calculated one from the Alexandria database"}, "ground_state": {"method": "r²SCAN", "program": "our DFT code", "energy_above_hull_meV_per_atom": 15, "magnetic_order": "none"}, "run_times": {"this_property": ["Our DFT code, r²SCAN single point with Bader charges (10 atoms, 676 k-points): 50 s on 4 vCPUs (Intel Xeon)."]}}